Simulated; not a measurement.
{"formula": "CdReO4Cl", "space_group": "C2/m", "property": "Bader charges", "method": {"name": "r²SCAN, with Bader's analysis of the density", "program": "our DFT code", "known_error": "In our tests on over 100 crystals, our DFT code's and VASP's mean charges of an element differed by 0.01 e in the median, and by about 0.3 e at most, in perchlorates, where our DFT code's match a calculation with all the electrons."}, "notes": ["A Bader charge is not an oxidation state: in a salt it's usually smaller, and in an alloy it also counts how the atoms share the space.", "Our own script averages the atoms' charges, and gives any maximum of the density on a bond between two like atoms of a non-metal or metalloid to those atoms.", "The values leave out spin–orbit coupling.", "The remaining notes are on the crystal's structure and ground state.", "The gap in r²SCAN is typically 20 to 30% too narrow, by our tests."], "values": {"mean_charges_e": {"Cd": 1.39, "Re": 2.97, "O": -0.94, "Cl": -0.61}, "mean_basin_volumes_Å3": {"Cd": 15.3, "Re": 12.3, "O": 18.1, "Cl": 34.1}}, "structure": {"cell": {"a": 9.2, "b": 7.347, "c": 9.823, "beta": 119.72}, "sites": [["Cd", "4i", 0.1584, 0, 0.1992], ["Re", "4i", 0.3564, 0, 0.6578], ["O", "4i", 0.2079, 0, 0.4606], ["O", "4i", 0.4468, 0, 0.3236], ["O", "8j", 0.17, 0.3088, 0.2549], ["Cl", "4i", 0.157, 0, 0.9406]], "relaxed_in": "r²SCAN", "starting_structure": "a calculated one from the Alexandria database"}, "ground_state": {"method": "r²SCAN", "program": "our DFT code", "energy_above_hull_meV_per_atom": 11, "magnetic_order": "none"}, "notes_on_the_results": {"notes": ["The basins leave out 7% of the cell, where the density is under 0.001 electrons per bohr³."]}, "run_times": {"this_property": ["Our DFT code, r²SCAN single point with Bader charges (14 atoms, 144 k-points): 12 s on 16 vCPUs (Intel Xeon)."]}}